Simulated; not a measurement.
{"formula": "Bi4Cu4S9", "space_group": "Pnma", "property": "point defect", "of": {"defect": "P on S's site", "site": ["S", "4c", 0.1899, 0.25, 0.2473]}, "method": {"name": "r²SCAN supercell at one k-point, searched from several starting structures in PBEsol, corrected for its size, and set against HSE06's band edges", "program": "VASP 6.6.1, with our DFT code for the band edges and the permittivity, and pydefect 0.10.1 for the correction", "known_error": "Twenty-four acceptors' levels were 0.26 eV from measured ones on average, and mostly too deep; formation energies were 0.5 eV off for Schottky and Frenkel pairs, nearly all in halides, and a like calculation of neutral oxygen vacancies was 0.8 eV off."}, "notes": ["Only the nearest neighbours are listed, so longer bonds may be left out.", "The remaining notes are on the crystal's structure and ground state.", "The ground state's band edges weren't searched for again with spin–orbit coupling, so its gap with that may be too wide. The ground state's two gaps alone don't show whether spin–orbit coupling has inverted the bands.", "r²SCAN puts Cu's and Ag's filled d levels too high, so such a compound's gap is typically 0.6 to 1.1 eV too narrow, and can close.", "With spin–orbit coupling a gap in r²SCAN is usually too narrow, unless the bands are inverted, so it needn't be nearer the real one than the gap without."], "caution": "Some of these results are doubtful; see the notes after them.", "structure": {"cell": {"a": 31.896, "b": 3.924, "c": 11.616}, "sites": [["Bi", "4c", 0.0275, 0.25, 0.1302], ["Bi", "4c", 0.2205, 0.25, 0.8524], ["Bi", "4c", 0.3918, 0.25, 0.2644], ["Bi", "4c", 0.4097, 0.25, 0.896], ["Cu", "4c", 0.0153, 0.25, 0.5816], ["Cu", "4c", 0.1362, 0.25, 0.1122], ["Cu", "4c", 0.1947, 0.25, 0.5657], ["Cu", "4c", 0.3053, 0.25, 0.6575], ["S", "4c", 0.0203, 0.25, 0.3691], ["S", "4c", 0.0303, 0.25, 0.8842], ["S", "4c", 0.0857, 0.25, 0.6089], ["S", "4c", 0.1435, 0.25, 0.9195], ["S", "4c", 0.154, 0.25, 0.4027], ["S", "4c", 0.1899, 0.25, 0.2473], ["S", "4c", 0.2628, 0.25, 0.5068], ["S", "4c", 0.3165, 0.25, 0.1733], ["S", "4c", 0.4023, 0.25, 0.6683]], "relaxed_in": "r²SCAN", "starting_structure": "a measured one from the Crystallography Open Database"}, "values": {"host_band_gap_eV": 1.55, "stable_charges": [0, -1], "further_charges_may_be_stable": true, "transition_levels": [{"charges": "0/-1", "above_valence_band_eV": null, "below_conduction_band_eV": null}], "formation_energy_with_fermi_level_at_valence_band_top_eV": {"0": null, "-1": 1.72}, "formation_energy_with_fermi_level_in_mid_gap_eV": 0.94, "growth_for_these_energies": {"favours_the_defect": "most", "chemical_potentials_from_elements_at_0_K_eV": {"P": -0.8, "S": -0.42}, "in_equilibrium_with": ["the phases into which the crystal would decompose, in its place", "solid Cu₃S₂ (structure by analogy)", "solid CuS from our own calculations", "solid Cu₃PS₄ from the Materials Project"]}}, "ground_state": {"method": "r²SCAN", "program": "our DFT code", "energy_above_hull_meV_per_atom": 17, "magnetic_order": "none"}, "notes_on_the_results": {"notes": ["Charges from +1 to −1 were calculated, in a supercell of 204 atoms whose images lie 11.6 Å apart. There, at one mean-value k-point, away from Γ, VASP relaxed eleven defect structures with PBEsol, and then, with r²SCAN, the best at each charge that the defect held. A relaxation stops, often at its first step in the second functional, once it is predicted to gain under 4 meV more in the first or 8 meV in the second, and that gain is counted. One that runs out of steps may have up to 50 meV left. The size correction (after Kumagai and Oba) uses a static permittivity of 22 to 103 by axis. Of three sites it is on the one that is lowest at a charge of −1, by 0.44 and 0.72 eV in PBEsol. Its other charges were started only there, and on another site its levels may differ. Of the nine sites that S has, only three were calculated.", "Aligned by the mean electrostatic potential, HSE06's valence-band top lies 0.62 eV below r²SCAN's, and its conduction-band bottom 0.01 eV below r²SCAN's, whose gap is 0.94 eV with the supercell's settings. These values leave out spin–orbit coupling, which narrows the ground state's gap by 0.48 eV. Unless it is said below, a deep level stays put while those edges move, so its depth changes by that edge's shift.", "The level (0/−1) isn't settled: at a charge of 0, the search for a trapped hole found only one that has at most a quarter of its orbital on any one atom, and whose depth this method can't give. It isn't known whether the defect can turn positive.", "At a charge of −1, it has 1 S at 2.14 Å and 3 Cu at 2.21 to 2.32 Å, where S had 1 S at 2.14 Å and 3 Cu at 2.23 to 2.32 Å.", "These energies put the crystal 17 meV per atom above its competing phases of other formulas, which is within the functional's error, so it is taken as level with them, which narrows the chemical potentials' range or fixes them.", "These further numbers aren't settled. A state at a charge of 0 isn't counted, since a carrier might trap itself more deeply. If it is counted, then by r²SCAN's own states, at +1, 0 and −1, (0/−1) lies 0.65 eV above the valence-band top. At a charge of 0 the search for a trapped hole found one that is bound by 0.20 eV, but only 16% of it lies on its leading atom. The distortion that traps the hole costs 0.20 eV, so that its light would peak at 1.15 eV.", "These numbers aren't settled, and are only for information. With the Fermi level at the valence-band top, the formation energy came out at 1.78 eV at a charge of +1 and 1.71 eV or less at 0. A bound isn't a run's energy, but that of the next charge with a weakly bound carrier added.", "The remaining notes are on the crystal's structure and ground state.", "Learned potentials relaxed some other structures of this formula and put them higher, and DFT didn't calculate them, so one may still be lower."]}, "run_times": {"this_property": ["Our DFT code, r²SCAN single point (68 atoms, 10 k-points): 23 s on 16 vCPUs (AMD EPYC).", "Our DFT code, HSE06 single point with band energies (68 atoms, 6 k-points, bands at 3 k-points): 16 min on 32 vCPUs (Intel Xeon).", "Our DFT code, r²SCAN single point with band energies (68 atoms, 16 k-points, bands at 4 k-points): 26 s on 16 vCPUs (AMD EPYC).", "Our DFT code, r²SCAN DFPT Γ-point phonons, permittivity and Born charges with their ground state (68 atoms, 20 k-points, 88-point k-mesh for the density and further k-points of its own for the field's response): 23 min on 32 vCPUs (AMD EPYC).", "pydefect, finite-size charge corrections, 30 runs: 4 to 18 s each on 4 vCPUs, summing to 4.4 min.", "Its runs, timed or not, include those on the perfect crystal, and any on an element, but not those behind its hull of competing phases."]}}